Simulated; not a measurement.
{"formula": "Pd3Sn2Se2", "space_group": "R-3m", "property": "plasma frequency and Fermi velocity", "method": {"name": "r²SCAN", "program": "The DFT code and BoltzTraP2 26.3.1", "known_error": "In our tests on 28 metals, its plasma frequencies missed the measured ones by 13% in the median and were mostly too high, most of all in the magnets Fe and FeSn, at 1.7 and 2.6 times the measured."}, "notes": ["BoltzTraP2 interpolated the bands from 1024 irreducible k-points. The sums over the Fermi surface are at 300 K, without spin–orbit coupling. The plasma frequency is Drude's, unscreened. All electrons are taken to have one mean free path λ, which isn't calculated. Correlations that make electrons heavier are left out."], "values": {"plasma_frequency_eV": 2.87, "rms_fermi_velocity_1e5_m_per_s": 3.39, "resistivity_times_mean_free_path_1e-16_ohm_m2": 24.4, "lowest_plasma_frequency_eV": 2.64, "highest_plasma_frequency_eV": 2.99, "resistivity_times_mean_free_path_along_best_axis_1e-16_ohm_m2": 22.3, "resistivity_times_mean_free_path_along_worst_axis_1e-16_ohm_m2": 30.3}, "structure": {"cell": {"a": 5.907, "c": 14.176}, "sites": [["Pd", "9d", 0.5, 0, 0.5], ["Sn", "3a", 0, 0, 0], ["Sn", "3b", 0, 0, 0.5], ["Se", "6c", 0, 0, 0.2919]], "relaxed_in": "r²SCAN", "starting_structure": "a calculated one from the Alexandria database"}, "ground_state": {"method": "r²SCAN", "program": "dft", "energy_above_hull_meV_per_atom": 112, "magnetic_order": "none"}, "notes_on_the_results": {"notes": ["The plasma frequency is 2.99 eV in the ab plane and 2.64 along c, with a root mean square of 2.87. On their own k-mesh, these sums have 0.56 states per eV and atom at the Fermi level.", "The resistivity times λ is 22.3 × 10⁻¹⁶ Ω m² in the ab plane and 30.3 along c, with a harmonic mean of 24.4."]}, "run_times": {"this_property": ["r²SCAN single point with band energies, 2 runs (7 atoms, 7×7×7 k-mesh): 14 s (bands at 146 k-points) and 20 s (bands at 65 k-points) on 4 vCPUs (AMD EPYC).", "r²SCAN single point with band energies, 5 runs (7 atoms, 7×7×7 k-mesh): from 11 s (bands at 1,024 k-points) to 28 s (bands at 320 k-points) on 16 vCPUs, summing to 86 s.", "BoltzTraP2, band interpolation and Boltzmann transport, 4 runs (7 atoms, 6 bands): from 6 s (417 irreducible k-points) to 12 s (1,024 irreducible k-points) on 4 vCPUs (AMD EPYC), summing to 32 s.", "Together these used 27 vCPU-minutes."]}}